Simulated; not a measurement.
{"formula": "HgZnSe2", "space_group": "P-4m2", "property": "phonon spectrum", "method": {"name": "harmonic phonons by finite displacements in r²SCAN+rVV10", "program": "The DFT code for the forces and phonopy 4.13 for the dynamical matrices, with our own scripts for the force constants, their interpolation and the sums", "known_error": "In our tests of r²SCAN on insulators without moments, the highest optical frequency at Γ, without any longitudinal shift, was typically 1.3% from the measured one (91 crystals) and the entropy at 298 K 1.2% (62), with nine in ten within about 6 and 4%, but one soft polar mode was 30% too low. Those tests had phonopy's usual interpolation, and not this one, which hasn't been tested against measurement. It's least sure for the softest sound waves, which it can make too stiff or too soft, and so for the displacements, above all in layers, chains or molecules."}, "notes": ["The force constants are from frozen waves at 7 distinct wavevectors, on a superlattice that is at least 11 Å across.", "The LO–TO splitting is from Born charges and ε∞ found by perturbation theory with r²SCAN.", "The optical frequencies at Γ are without the shift of the longitudinal modes.", "The sums over the modes are given whether or not the crystal survives to each temperature, and leave out anharmonicity and thermal expansion.", "An instability between the calculated wavevectors could be missed, as could a weak one to a uniform strain.", "The Debye temperature is that of a Debye spectrum with the same mean frequency, and can lie far from the usual one, which rests on the sound waves.", "The values leave out spin–orbit coupling."], "caution": "The crystal's structure or ground state is in some doubt; see the notes after the results.", "structure": {"cell": {"a": 4.135, "c": 5.965}, "sites": [["Hg", "1a", 0, 0, 0], ["Zn", "1c", 0.5, 0.5, 0.5], ["Se", "2g", 0, 0.5, 0.2772]], "relaxed_in": "r²SCAN+rVV10", "starting_structure": "a calculated one from the Open Quantum Materials Database"}, "values": {"has_imaginary_modes": false, "highest_frequency_cm-1": 223, "optical_frequencies_at_gamma_cm-1": [29, 29, 129, 151, 151, 185, 192, 206, 206], "highest_longitudinal_frequency_at_gamma_cm-1": 223, "frequencies_at_zone_boundary_cm-1": {"M": [17, 32, 32, 66, 147, 147, 182, 183, 184, 196, 199, 199], "R": [19, 27, 36, 45, 114, 139, 151, 180, 184, 198, 203, 204], "Z": [22, 22, 51, 51, 74, 108, 154, 154, 190, 204, 204, 220], "X": [23, 46, 50, 51, 112, 128, 154, 176, 192, 199, 203, 209], "A": [31, 47, 47, 73, 142, 142, 168, 177, 198, 198, 200, 203]}, "dispersion_cm-1": {"(ζ, 0, 0)": {"ζ = 0": [0, 0, 0, 29, 34, 129, 151, 171, 185, 192, 206, 223], "ζ = 1/8*": [13, 21, 27, 32, 49, 129, 153, 173, 185, 190, 206, 223], "ζ = 1/4*": [20, 37, 40, 40, 80, 129, 154, 176, 188, 189, 206, 220], "ζ = 3/8*": [22, 43, 47, 50, 102, 129, 154, 177, 191, 194, 204, 214], "ζ = 1/2": [23, 46, 50, 51, 112, 128, 154, 176, 192, 199, 203, 209]}, "(ζ, ζ, 0)": {"ζ = 0": [0, 0, 0, 29, 34, 129, 151, 171, 185, 192, 206, 223], "ζ = 1/8*": [19, 23, 31, 51, 53, 128, 159, 172, 185, 188, 207, 223], "ζ = 1/4*": [25, 35, 38, 71, 97, 131, 172, 173, 185, 186, 205, 220], "ζ = 3/8*": [22, 34, 38, 70, 133, 141, 177, 180, 184, 191, 202, 210], "ζ = 1/2": [17, 32, 32, 66, 147, 147, 182, 183, 184, 196, 199, 199]}, "(0, 0, ζ)": {"ζ = 0": [0, 0, 0, 29, 29, 138, 151, 151, 185, 206, 206, 219], "ζ = 1/8*": [9, 9, 23, 33, 33, 135, 152, 152, 186, 206, 206, 219], "ζ = 1/4*": [16, 16, 41, 41, 46, 127, 153, 153, 188, 205, 205, 220], "ζ = 3/8*": [20, 20, 48, 48, 65, 115, 154, 154, 190, 204, 204, 220], "ζ = 1/2": [22, 22, 51, 51, 74, 108, 154, 154, 190, 204, 204, 220]}}, "density_of_states": {"bin_width_cm-1": 20, "percent_of_modes": [1, 17, 11, 5, 2, 4, 8, 6, 11, 18, 15, 1]}, "mean_frequency_cm-1": 128, "mean_frequency_by_element_cm-1": {"Hg": 61, "Zn": 140, "Se": 154}, "debye_temperature_of_the_mean_frequency_K": 245, "widest_gap_cm-1": 0, "zero_point_energy_meV_per_atom": 23.7, "vibrational_free_energy_meV_per_atom": {"50 K": 22, "100 K": 14, "200 K": -14, "298 K": -54, "600 K": -219, "1000 K": -497}, "vibrational_entropy_J_per_K_mol_atoms": {"50 K": 9.3, "100 K": 19.4, "200 K": 33.9, "298 K": 43.3, "600 K": 60.4, "1000 K": 73.0}, "isochoric_heat_capacity_J_per_K_mol_atoms": {"50 K": 10.8, "100 K": 18.3, "200 K": 22.9, "298 K": 24.0, "600 K": 24.7, "1000 K": 24.9}, "isochoric_specific_heat_at_298_K_J_per_g_K": 0.226, "mean_on_site_force_constant_N_per_m": {"Hg": 74, "Zn": 92, "Se": 126}, "rms_displacement_along_one_axis_at_298_K_Å": {"Hg": 0.177, "Zn": 0.133, "Se": 0.124}, "rms_displacement_along_one_axis_at_0_K_Å": {"Hg": 0.047, "Zn": 0.051, "Se": 0.045}, "rms_displacement_by_axis_at_298_K_Å": {"Hg": {"c": 0.164, "perpendicular to c": 0.184}, "Zn": {"c": 0.131, "perpendicular to c": 0.134}, "Se": {"c": 0.119, "perpendicular to c": 0.126}}}, "ground_state": {"method": "r²SCAN+rVV10", "program": "dft", "energy_above_hull_meV_per_atom": 27, "magnetic_order": "none"}, "notes_on_the_results": {"notes": ["For the interpolation, each force constant, apart from the dipoles' part, which is summed by Ewald's method, is shared among its pair's periodic images, with weights that fall as the seventh power of their distance, and the shares are then adjusted to meet Born and Huang's conditions of rotational invariance and zero stress. That leaves the modes at the superlattice's own wavevectors as they were calculated.", "The zone's boundary is listed only where a wave doubles the cell. The softest mode there has 82% of its kinetic energy on Hg and 18% on Se, and moves the atoms mostly along c. Hg moves furthest.", "The spectrum has no gap wider than 6 cm⁻¹.", "The dispersion's lines are in the reciprocal axes of the conventional cell, and run from Γ up to the wave that doubles the primitive cell. A point with * is interpolated, which is least sure for the lowest branches, and can make a real mode imaginary, or an imaginary one real. At ζ = 0 the longitudinal modes have their shift for that direction.", "The remaining notes are on the crystal's structure and ground state.", "Another structure of this formula, one from Alexandria in space group I-42d, lies 11 meV per atom below the crystal.", "In r²SCAN+rVV10, a gap as narrow as this crystal's is often half the real one, or less."]}, "run_times": {"this_property": ["r²SCAN+rVV10 single point, 7 runs (4 atoms, 512 k-points): 15 to 33 s each on 4 vCPUs (AMD EPYC), summing to 3.1 min.", "r²SCAN+rVV10 single point, 21 runs: from 9 s (8 atoms, 256 k-points) to 40 s (16 atoms, 128 k-points) on 16 vCPUs (AMD EPYC), summing to 7.0 min.", "r²SCAN DFPT permittivity and Born charges with their ground state (4 atoms, 392 k-points, further k-points of its own for the field's response): 52 s on 4 vCPUs (AMD EPYC).", "phonopy, phonon spectrum and thermal properties from given force constants (4 atoms): 1 s on 4 vCPUs (Intel Xeon).", "phonopy, phonon spectrum and thermal properties from given force constants (4 atoms): 1 s on 1 vCPU (Intel Xeon).", "phonopy, phonon density of states from given force constants (4 atoms): 1 s on 1 vCPU (Intel Xeon).", "phonopy, phonon dispersion from given force constants (4 atoms): 1 s on 1 vCPU (Intel Xeon).", "Together these used 2.1 vCPU-hours."]}}